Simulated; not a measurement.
{"formula": "MnPd3", "space_group": "Fm-3m", "property": "magnetocrystalline anisotropy and orbital moments", "method": {"name": "r²SCAN with spin–orbit coupling, in the projected form, by second variation, summed by tetrahedra", "program": "dft", "known_error": "On 20 ferromagnetic metals in our tests, given their measured structures and orders, it had the measured easy direction for 16 and the anisotropy constant within a factor of two for 10, but another order can reverse its sign. r²SCAN has no unique form for spins that can tilt. On 60 random magnets with small cells, in the DFT code but with smearing, older PAW data and coarser k-meshes, the spin–orbit part in its multicollinear form, which we trust less, differed from the projected form's by a median of 21%, and had the other sign for 6. In the projected form, second variation came within 10% of self-consistent runs for 56 of the 58 of those that had both."}, "notes": ["In the calculated order, spins are opposed in half of the Mn–Mn pairs at 4.40 Å and in all at 6.23 Å. The real crystal's pattern can be another.", "The anisotropy is for 0 K, and includes the dipolar energy. We haven't tested the orbital moments against measurements.", "An element's sites are numbered as they come in the structure.", "The remaining notes are on the crystal's structure and ground state.", "r²SCAN can give a metal moments that are too large, or that the real one lacks, and can choose the wrong order."], "values": {"anisotropy_constant_MJ_per_m3": 0.48, "anisotropy_energy_meV_per_magnetic_atom": 0.18, "easy_axis": "[1 1 −1]", "direction_is_clear_of_the_k_point_error": true, "orbital_moments_μB": {"spins along [1 1 −1]": {"Mn": 0.015, "Pd2": -0.004}, "spins along [1 −1 0]": {"Mn": 0.017, "Pd2": 0.004}}}, "structure": {"cell": {"a": 6.225}, "sites": [["Mn", "4a", 0, 0, 0], ["Pd", "4b", 0.5, 0.5, 0.5], ["Pd", "8c", 0.25, 0.25, 0.25]], "relaxed_in": "r²SCAN", "starting_structure": "a calculated one from the Alexandria database"}, "ground_state": {"method": "r²SCAN", "program": "dft", "energy_above_hull_meV_per_atom": 70, "magnetic_order": "antiferromagnetic"}, "notes_on_the_results": {"notes": ["Spin–orbit coupling is added to the collinear state by second variation. In r²SCAN the spin moments within atomic spheres are Mn ±4.23, Pd2 ±0.04 μB.", "The easy axis is [1 1 −1]. Spins at right angles to it, along [1 −1 0], cost 0.181 meV per magnetic atom more, so K = 0.48 MJ/m³, to within about 0.06 from the k-points and how they are summed. The order has less symmetry than the crystal, and this is for the domain whose spins are reversed by the shortest step along [110] and kept by that along [011].", "In meV per magnetic atom, the energy along [1 −1 0] less that along [1 1 −1] is made of +0.304 from spin–orbit coupling in second variation with smearing, −0.028 from removing the smearing and −0.095 from the dipolar fields between the atoms (without a sample's shape). Half the change in each element's spin–orbit energy is Mn −0.007, Pd +0.302. That splits what two elements cause together equally between them, and would add up to the first part if second order were exact.", "Orbital moments are means over a site's atoms, projected on orthogonalised (Löwdin) atomic orbitals, in second variation, and positive where parallel to the atom's spin.", "The dipolar part is summed over the spin density of the run without spin–orbit coupling. It leaves out each atom's field on itself, taking an atom to be all the points that lie nearest to it.", "In its projected form, r²SCAN sees the spin density only along the direction that is being tested, so a tilt of the spins away from that direction has no exchange field.", "The finest k-mesh has 3,136 points. The directions' energies are summed on it by tetrahedra, which have no smearing but converge more slowly with the k-mesh. The density, the spin and orbital moments and the elements' shares have a Gaussian smearing of 0.1 eV. The PAW data and the cutoff, of 528 eV, are the defaults of the DFT code.", "The remaining notes are on the crystal's structure and ground state.", "The crystal lies 70 meV per atom above another structure of this formula, a measured one (COD 1523902) in space group I4/mmm."]}, "run_times": {"this_property": ["r²SCAN single point (8 atoms, 392 k-points, spin-polarised): 13 s on 4 vCPUs (Intel Xeon).", "NumPy and SciPy, dipolar sum over the spin density: 2 s on 4 vCPUs (Intel Xeon).", "r²SCAN single point with force-theorem magnetic anisotropy, continued from the converged state, 2 runs (8 atoms, 392 k-points, spin-polarised): 40 s and 2.1 min (3,136-point k-mesh for the non-self-consistent bands) on 4 vCPUs (Intel Xeon).", "Together these used 12 vCPU-minutes."]}}